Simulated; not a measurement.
{"series": "Wet etching by H₂SO₄, with 3 further water molecules: Si–OH, with OH or OSiH₃ on the centre", "what_changes": "the number of OSiH₃ groups on the centre", "about": "These values are gathered from the members' own records, and the series may have further members that aren't given here. A pair of members is compared in the methods that have both. The methods disagree on it if two put it in opposite orders, each by more than any stated margin, and it's otherwise too close to tell if one is within that margin. Signs are counted likewise. A percentage is null where the mean size is within the margin. Agreement between methods doesn't show that they're right.", "quantities": [{"quantity": "the free-energy barrier at 25 °C, in kJ/mol, as the largest rise from the separate reactants, their complex or an intermediate", "methods_and_checks": ["Each cluster is a free molecule, whose name gives the bond that breaks after a dash, or as atoms 1 and 2 of its SMILES, and one step's rate isn't a film's etch rate. The functionals' values are def2-TZVPD single points by PySCF 2.15.1, in SMD water unless another continuum is named, on B3LYP-D4's structures, which a learned potential proposed, and with B3LYP-D4's vibrations. Any CCSD(T) is Psi4 1.11's DLPNO, with MP2's correction to the basis limit and ωB97M-V's solvation. The separate reactants are the cluster alone, and the etchant with its waters, each at 1 mol/L but for water, which is pure. Every method's barrier is along the path whose top is the lowest found by ωB97M-V, though it may start from a minimum beside that path, and every method's highest free energy is on that same path, which needn't be the lowest by the other methods. These calculations missed their check against measurements. ωB97M-V's barriers are 13 kJ/mol (17%) off on average for molecules in water, and order 49 of 53 clearly different pairs rightly, but its differences are about as far off as the measured ones are large. Against films' etch rates it's 27 kJ/mol (30%) off for Si, Ge and their compounds, and 44 (54%) too low for metals' oxides. It orders only 24 of 35 clear pairs of films rightly, and wrongly makes nitride faster than silica in dilute HF, and Ge slower than Si in H₂O₂.", "The etchant's parts start together, and the cost of bringing them together from a dilute bath is left out."], "members": [{"member": "Si(OH)₃–OH", "note": "Associative. Its zero leaves out the coming together of HSO₄⁻ and H₃O⁺ from a dilute bath, whose free energy is +21 kJ/mol by ωB97M-V at 1 mol/L, from three waters round each.", "ωB97M-V": 50.1, "PBE0-D3(BJ)": 50.8, "r²SCAN-D4": 46.6, "LC-ωPBE-D3(BJ)": 52.8}, {"member": "Si(OSiH₃)₃–OH", "note": "Associative. Its zero leaves out the coming together of HSO₄⁻ and H₃O⁺ from a dilute bath, whose free energy is +21 kJ/mol by ωB97M-V at 1 mol/L, from three waters round each.", "ωB97M-V": 73.6, "PBE0-D3(BJ)": 80.0, "r²SCAN-D4": 77.5, "LC-ωPBE-D3(BJ)": 74.4, "ωB97M-V in C-PCM": 66.0}]}, {"quantity": "the path's highest free energy above the separate reactants at 25 °C, in kJ/mol", "methods_and_checks": ["Each cluster is a free molecule, whose name gives the bond that breaks after a dash, or as atoms 1 and 2 of its SMILES, and one step's rate isn't a film's etch rate. The functionals' values are def2-TZVPD single points by PySCF 2.15.1, in SMD water unless another continuum is named, on B3LYP-D4's structures, which a learned potential proposed, and with B3LYP-D4's vibrations. Any CCSD(T) is Psi4 1.11's DLPNO, with MP2's correction to the basis limit and ωB97M-V's solvation. The separate reactants are the cluster alone, and the etchant with its waters, each at 1 mol/L but for water, which is pure. Every method's barrier is along the path whose top is the lowest found by ωB97M-V, though it may start from a minimum beside that path, and every method's highest free energy is on that same path, which needn't be the lowest by the other methods. These calculations missed their check against measurements. ωB97M-V's barriers are 13 kJ/mol (17%) off on average for molecules in water, and order 49 of 53 clearly different pairs rightly, but its differences are about as far off as the measured ones are large. Against films' etch rates it's 27 kJ/mol (30%) off for Si, Ge and their compounds, and 44 (54%) too low for metals' oxides. It orders only 24 of 35 clear pairs of films rightly, and wrongly makes nitride faster than silica in dilute HF, and Ge slower than Si in H₂O₂.", "The etchant's parts start together, and the cost of bringing them together from a dilute bath is left out."], "members": [{"member": "Si(OH)₃–OH", "ωB97M-V": 50.1, "PBE0-D3(BJ)": 50.8, "r²SCAN-D4": 46.6, "LC-ωPBE-D3(BJ)": 52.8}, {"member": "Si(OSiH₃)₃–OH", "ωB97M-V": 73.6, "PBE0-D3(BJ)": 80.0, "r²SCAN-D4": 77.5, "LC-ωPBE-D3(BJ)": 74.4, "ωB97M-V in C-PCM": 66.0}]}, {"quantity": "the free energy of the whole reaction with the neutral reagent, between separate molecules with no explicit water at 25 °C, in kJ/mol", "methods_and_checks": ["Each cluster is a free molecule, whose name gives the bond that breaks after a dash, or as atoms 1 and 2 of its SMILES, and one step's rate isn't a film's etch rate. The functionals' values are def2-TZVPD single points by PySCF 2.15.1, in SMD water unless another continuum is named, on B3LYP-D4's structures, which a learned potential proposed, and with B3LYP-D4's vibrations. Any CCSD(T) is Psi4 1.11's DLPNO, with MP2's correction to the basis limit and ωB97M-V's solvation. The separate reactants are the cluster alone, and the etchant with its waters, each at 1 mol/L but for water, which is pure.", "Against eight measured equilibria, ωB97M-V's net reactions are 28 kJ/mol (109%) too favourable for the four in which HF replaces a borate's OH, and 6 (47%) off on average for the rest."], "members": [{"member": "Si(OH)₃–OH", "ωB97M-V": 14.4, "PBE0-D3(BJ)": 14.3, "r²SCAN-D4": 15.1, "LC-ωPBE-D3(BJ)": 12.9, "CCSD(T)": 13.0, "ωB97M-V in C-PCM": 14.3}, {"member": "Si(OSiH₃)₃–OH", "ωB97M-V": 18.0, "PBE0-D3(BJ)": 18.7, "r²SCAN-D4": 20.7, "LC-ωPBE-D3(BJ)": 14.8, "CCSD(T)": 17.0, "ωB97M-V in C-PCM": 17.3}], "agreement": {"margin": 4.0, "all methods": {"on_each_member's_sign": {"agree": 2, "disagree": 0}, "on_each_pair's_order": {"agree": 0, "disagree": 0, "too_close_to_tell": 1}}, "PBE0-D3(BJ) against ωB97M-V": {"on_each_member's_sign": {"agree": 2, "disagree": 0}, "on_each_pair's_order": {"agree": 0, "disagree": 0, "too_close_to_tell": 1}, "mean_difference": 0.3, "mean_absolute_difference_as_percent_of_the_mean_size": 2.5, "mean_absolute_difference_in_changes_between_members_as_percent_of_their_mean_size": null}, "r²SCAN-D4 against ωB97M-V": {"on_each_member's_sign": {"agree": 2, "disagree": 0}, "on_each_pair's_order": {"agree": 0, "disagree": 0, "too_close_to_tell": 1}, "mean_difference": 1.7, "mean_absolute_difference_as_percent_of_the_mean_size": 10.5, "mean_absolute_difference_in_changes_between_members_as_percent_of_their_mean_size": null}, "LC-ωPBE-D3(BJ) against ωB97M-V": {"on_each_member's_sign": {"agree": 2, "disagree": 0}, "on_each_pair's_order": {"agree": 0, "disagree": 0, "too_close_to_tell": 1}, "mean_difference": -2.35, "mean_absolute_difference_as_percent_of_the_mean_size": 14.5, "mean_absolute_difference_in_changes_between_members_as_percent_of_their_mean_size": null}, "CCSD(T) against ωB97M-V": {"on_each_member's_sign": {"agree": 2, "disagree": 0}, "on_each_pair's_order": {"agree": 0, "disagree": 0, "too_close_to_tell": 1}, "mean_difference": -1.2, "mean_absolute_difference_as_percent_of_the_mean_size": 7.4, "mean_absolute_difference_in_changes_between_members_as_percent_of_their_mean_size": null}, "ωB97M-V in C-PCM against ωB97M-V": {"on_each_member's_sign": {"agree": 2, "disagree": 0}, "on_each_pair's_order": {"agree": 0, "disagree": 0, "too_close_to_tell": 1}, "mean_difference": -0.4, "mean_absolute_difference_as_percent_of_the_mean_size": 2.5, "mean_absolute_difference_in_changes_between_members_as_percent_of_their_mean_size": null}}}]}